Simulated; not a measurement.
{"formula": "Mg3PtAg", "space_group": "Cmcm", "property": "Bader charges", "method": {"name": "r²SCAN, with Bader's analysis of the density", "program": "our DFT code", "known_error": "In our tests on over 100 crystals, our DFT code's and VASP's mean charges of an element differed by 0.01 e in the median, and by about 0.3 e at most, in perchlorates, where our DFT code's match a calculation with all the electrons."}, "notes": ["Sites are numbered by element in the order of the structure's list, and are given only where an element's atoms differ by 0.05 e or more.", "A Bader charge is not an oxidation state: in a salt it's usually smaller, and in an alloy it also counts how the atoms share the space.", "Our own script averages the atoms' charges, and gives any maximum of the density on a bond between two like atoms of a non-metal or metalloid to those atoms.", "Electrons between the atoms, as in an electride, count as an atom's unless the density has a maximum there.", "The values leave out spin–orbit coupling."], "values": {"mean_charges_e": {"Mg": 1.5, "Pt": -2.95, "Ag": -1.54}, "charges_of_unlike_sites_e": {"Mg1": 1.49, "Mg2": 1.6, "Mg3": 1.41}, "mean_basin_volumes_Å3": {"Mg": 6.8, "Pt": 38.1, "Ag": 29.4}}, "structure": {"cell": {"a": 4.657, "b": 16.226, "c": 4.648}, "sites": [["Mg", "4c", 0, 0.061, 0.25], ["Mg", "4c", 0, 0.2491, 0.25], ["Mg", "4c", 0, 0.4356, 0.25], ["Pt", "4c", 0, 0.8494, 0.25], ["Ag", "4c", 0, 0.6555, 0.25]], "relaxed_in": "r²SCAN", "starting_structure": "a calculated one from the Alexandria database"}, "ground_state": {"method": "r²SCAN", "program": "our DFT code", "energy_above_hull_meV_per_atom": 47, "magnetic_order": "none"}, "run_times": {"this_property": ["Our DFT code, r²SCAN single point with Bader charges (10 atoms, 512 k-points): 32 s on 4 vCPUs (AMD EPYC)."]}}